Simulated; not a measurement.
{"formula": "La3NiAl", "space_group": "P4_2/mnm", "property": "magnetic ground state among collinear orders", "method": {"name": "r²SCAN", "program": "dft", "known_error": "On metals with no moment on V to Ni or in an f shell in our tests, it told rightly whether a magnet has a net moment or is an antiferromagnet in 4 of 7, gave moments to 7 of 18 that have no magnetic order, and made weak magnets' moments several times too large. Its competing phases and elements may have used any of our builds. Put on one zero, their energies agreed within 0.13 meV per atom in nine of ten, but about one magnetic run in fifty ended in another state."}, "notes": ["The moments are spins alone, and a site's is that within a sphere whose radius is about 0.4 of its atom's shortest bond.", "A label such as La1 counts that element's sites, in the structure's order.", "The polarisation is averaged over about 0.1 eV."], "caution": "Some of these results are doubtful; see the notes after them.", "structure": {"cell": {"a": 10.87, "c": 4.604}, "sites": [["La", "4f", 0.108, 0.108, 0], ["La", "8i", 0.1829, 0.4829, 0], ["Ni", "4f", 0.4169, 0.4169, 0], ["Al", "4g", 0.1884, 0.8116, 0]], "relaxed_in": "r²SCAN", "starting_structure": "a calculated one from the Alexandria database"}, "values": {"magnetic_order": "ferromagnetic", "kind_of_order_is_decided_in_this_method": false, "net_moment_μB_per_formula_unit": 1.11, "magnetisation_T": 0.095, "site_moments_μB": {"La1": 0.11, "La2": 0.11}, "spin_polarisation_at_fermi_level_percent": 25, "list_of_orders": [{"order": "parallel spins", "energy_meV_per_magnetic_atom": 0}, {"order": "no moments", "energy_meV_per_magnetic_atom": 14.5}]}, "ground_state": {"method": "r²SCAN", "program": "dft", "energy_above_hull_meV_per_atom": 63}, "notes_on_the_results": {"notes": ["A rougher run with slight opposed spins ended close enough in energy to parallel spins that those may not be the lowest, so the kind of order isn't decided.", "By their coarse meshes of k-points, the list's energies can be several meV off.", "DFT often gives a metal weak moments that the real one lacks, so this one's may not be real.", "This is the lowest state found from nine collinear starts. The list's distances and energies, per La, are from rougher runs with fewer k-points, on the structure relaxed from parallel spins. With the two compared states relaxed and with the full k-points, the best other state lies 12.4 meV per La higher. Most of the moment lies outside the spheres of the atoms that count as magnetic, so these energies aren't couplings between those atoms' spins. One rougher run, whose opposed spins are slight within the atomic spheres, ended 5.9 meV per La above parallel spins, and isn't counted among the other states. So parallel spins may lead by less or not at all."]}}